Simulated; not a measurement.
{"formula": "YbCu", "space_group": "Pnma", "property": "electric field gradients and quadrupole couplings", "method": {"name": "r²SCAN", "program": "dft", "known_error": "In our tests on 74 crystals, 83 quadrupole couplings of various elements lay typically 10% from the measured ones, and within 25% four times in five, though small ones can be far off."}, "notes": ["The gradients are for atoms at rest. Vzz is the tensor's principal value of largest size. A coupling is the size of eQVzz/h, for the isotope's tabulated quadrupole moment Q (Stone, IAEA, INDC(NDS)-0833, 2021).", "Spin–orbit coupling is left out, which can move the gradients at and beside Yb. In our tests it moved some heavy elements' by next to nothing, and Bi's in Bi₂Se₃ by over half.", "The remaining notes are on the crystal's structure and ground state.", "r²SCAN binds trivalent Yb too weakly, by about 0.6 eV for each Yb atom beyond its usual error, and divalent YbCl₂ by 0.4, in our tests against measurement. It also puts Yb's filled 4f levels too high, which narrows the gap of a compound of divalent Yb or closes it."], "caution": "Some of these results are doubtful; see the notes after them.", "values": {"sites": {"Yb": {"Vzz_1e21_V_per_m2": null}, "Cu": {"Vzz_1e21_V_per_m2": 3.28, "asymmetry": 0.92, "Vzz_axis": "at 90° to its shortest bond (to Cu)", "isotope": "63Cu", "quadrupole_coupling_size_MHz": 17.4, "highest_NQR_line_MHz": 9.88}}}, "structure": {"cell": {"a": 7.36, "b": 4.189, "c": 5.586}, "sites": [["Yb", "4c", 0.1798, 0.25, 0.1279], ["Cu", "4c", 0.0323, 0.25, 0.6142]], "relaxed_in": "r²SCAN", "starting_structure": "a measured one from the Crystallography Open Database"}, "ground_state": {"method": "r²SCAN", "program": "dft", "energy_above_hull_meV_per_atom": 0, "magnetic_order": "none"}, "notes_on_the_results": {"notes": ["In 10²¹ V/m², Vzz comes out as +8.36 (asymmetry 0.95) at Yb. That isn't given as a value, since the f shell may be partly filled, and this calculation can't be relied on for which of its orbitals are filled.", "By Löwdin's projections, Cu's d orbitals hold 9.73 electrons, and dxy + dx²−y² − (dxz + dyz)/2 − dz² is 0.00, with z along the axis of Vzz. These counts move charge from anions to cations, so they compare only between sites with like neighbours, and to about 0.03 electron. A positive imbalance makes Vzz more positive, but uneven p orbitals, which aren't counted, often outweigh it.", "Where the asymmetry is near 1, Vzz's sign and axis say little.", "The remaining notes are on the crystal's structure and ground state.", "Its volume ends 7% smaller than in the measured structure from which it began, which is beyond the usual error.", "Spin–orbit coupling takes the ground state's density of states at the Fermi level from 0.81 to 2.38 per eV per atom. So large a change may come from a sharp peak, and is then unreliable."]}, "run_times": {"this_property": ["r²SCAN single point with electric field gradients, 2 runs (8 atoms): 26 s (1,056 k-points) and 43 s (2,288 k-points) on 16 vCPUs (AMD EPYC).", "r²SCAN single point (8 atoms, 540 k-points): 64 s on 4 vCPUs (AMD EPYC).", "Together these used 23 vCPU-minutes."]}}